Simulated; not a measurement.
{"formula": "Mg2AuGa3", "space_group": "Pmm2", "property": "relaxed structure and formation energy", "method": {"name": "r²SCAN", "program": "dft", "known_error": "On alloys and other crystals with few anions or none in our tests, it missed measured formation enthalpies by 0.05 eV per atom and volumes by 1.5% on average. Its competing phases and elements may have used any of our builds. Put on one zero, their energies agreed within 0.13 meV per atom in nine of ten, but about one magnetic run in fifty ended in another state."}, "notes": ["A learned potential took the relaxation's first steps, and DFT finished it. No distortion of lower symmetry was looked for, except any that an order of spins or orbitals brings, so the crystal may be unstable against one.", "The values with spin–orbit coupling rest on a further run, with no atom moved. All the others leave it out.", "The hull is built from a list of measured and predicted phases of these elements, in the same method. Most of those were relaxed by a learned potential and then loosely by DFT, which in a few left the potential's cell as it was.", "In our tests the cohesive energies of 22 transition metals missed by 0.4 eV per atom on average, and a compound carries its elements' errors in proportion.", "The states at the Fermi level are averaged over about 0.1 eV.", "A label such as Mg1 counts that element's sites, in the structure's order.", "The formation energy is relative to hcp Mg, fcc Au and α-Ga.", "Our list of phases has no other structure of this formula, so none was compared."], "values": {"formation_energy_eV_per_atom": -0.252, "energy_above_hull_meV_per_atom": 46, "cohesive_energy_eV_per_atom": 2.81, "band_gap_eV": 0.0, "states_at_fermi_level_per_eV_per_atom": 0.27, "unenhanced_sommerfeld_coefficient_mJ_per_K2_per_mol_of_atoms": 0.64, "density_g_per_cm3": 6.89, "volume_Å3_per_atom": 18.26, "magnetic_order": "none", "formation_energy_with_spin_orbit_eV_per_atom": -0.261, "band_gap_with_spin_orbit_eV": 0.0, "states_at_fermi_level_with_spin_orbit_per_eV_per_atom": 0.27, "dimensions_of_bonding": 3, "is_polar": true, "nearest_neighbours_Å": {"Ga–Ga": 2.48, "Au–Ga": 2.54, "Mg–Au": 2.89, "Mg–Ga": 2.93}, "neighbours": {"Mg1": "2 Au at 2.89 Å, 10 Ga (4 at 2.96, 2 at 3.06 and 4 at 3.10 Å) and 2 Mg at 3.31 Å", "Mg2": "8 Ga (2 at 2.93, 2 at 3.07 and 4 at 3.11 Å), 4 Au at 2.98 Å and 2 Mg at 3.31 Å", "Au": "3 Ga (1 at 2.54 and 2 at 2.56 Å) and 6 Mg (2 at 2.89 and 4 at 2.98 Å)", "Ga1": "2 Ga at 2.50 Å, 1 Au at 2.54 Å and 6 Mg (2 at 3.06 and 4 at 3.11 Å)", "Ga2": "1 Ga at 2.48 Å, 2 Au at 2.56 Å and 6 Mg (2 at 2.93 and 4 at 2.96 Å)", "Ga3": "3 Ga (1 at 2.48 and 2 at 2.50 Å) and 6 Mg (2 at 3.07 and 4 at 3.10 Å)"}, "shortest_distances_of_other_pairs_Å": {"Au–Au": 3.31}, "lowest_mixture_of_other_formulas": [{"formula": "MgGa2", "space_group": "P6_3/mmc", "share_of_atoms": 0.5, "formation_energy_eV_per_atom": -0.149, "structure_is_from": "the Materials Project"}, {"formula": "MgAuGa", "space_group": "P-62m", "share_of_atoms": 0.5, "formation_energy_eV_per_atom": -0.447, "structure_is_from": "the Materials Project"}], "energy_above_that_mixture_meV_per_atom": 46}, "structure": {"cell": {"a": 3.31, "b": 4.424, "c": 7.48}, "sites": [["Mg", "1a", 0, 0, 0], ["Mg", "1b", 0, 0.5, 0.4667], ["Au", "1c", 0.5, 0, 0.3172], ["Ga", "1c", 0.5, 0, 0.6567], ["Ga", "1d", 0.5, 0.5, 0.1438], ["Ga", "1d", 0.5, 0.5, 0.8123]], "relaxed_in": "r²SCAN", "before_relaxation": {"source": "a calculated one from the Alexandria database", "space_group": "Pmm2", "cell": {"a": 3.237, "b": 4.5, "c": 7.735}, "sites": [["Mg", "1a", 0, 0, 0], ["Mg", "1b", 0, 0.5, 0.4691], ["Au", "1c", 0.5, 0, 0.3209], ["Ga", "1c", 0.5, 0, 0.658], ["Ga", "1d", 0.5, 0.5, 0.144], ["Ga", "1d", 0.5, 0.5, 0.8138]]}}, "notes_on_the_results": {"notes": ["No moments survive from a start with parallel spins."]}, "run_times": {"relaxation_and_ground_state": ["The learned potential PET-MAD, first guess at the structure, which DFT may not use (6 atoms): 11 s on 4 vCPUs (AMD EPYC).", "r²SCAN single point, 4 runs (6 atoms): from 9 s (105 k-points, spin-polarised) to 20 s (288 k-points, spin-polarised, light settings) on 4 vCPUs (AMD EPYC), summing to 55 s.", "r²SCAN relaxation (6 atoms, 360 k-points, 11 steps): 42 s on 4 vCPUs (AMD EPYC).", "r²SCAN relaxation (6 atoms, 800 k-points, 7 steps): 15 s on 16 vCPUs (AMD EPYC).", "r²SCAN single point with band energies (6 atoms, 420 k-points, bands at 338 k-points): 10 s on 16 vCPUs (AMD EPYC).", "r²SCAN single point with density of states (6 atoms, 216 k-points, 1,728-point k-mesh for the density of states): 21 s on 4 vCPUs (AMD EPYC).", "r²SCAN+SOC single point with density of states (6 atoms, 216 k-points, 1,728-point k-mesh for the density of states): 21 s on 16 vCPUs (AMD EPYC).", "Together these used 21 vCPU-minutes."]}}